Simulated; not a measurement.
{"formula": "Ag5AuTe6", "space_group": "P-1", "property": "orbital make-up of the electronic states", "method": {"name": "r²SCAN+rVV10, with Löwdin's projections of the states", "program": "our DFT code", "known_error": "In our tests on 61 crystals, our DFT code and VASP agreed within 0.05 eV on a centre and 1 point on a share nine times in ten, but another choice of orbitals often changes a share by 10 to 60% of itself, and typically moves a centre by 0.1 eV, or by 0.3 for an early metal's d and 0.7 for a metal's p."}, "notes": ["Our DFT code projects the states on free atoms' orbitals, made orthogonal by Löwdin's method, and our own script averages over energy, so counts and shares are approximate.", "A shell's centre is the mean energy of the middle 80% of its filled states, over all its element's atoms, and its marks are the means around their 10% and 90% points. Its count includes its share of the bonds, so a formally empty shell has one too.", "Energies are from the Fermi level, and states are counted down to −12 eV, or −17 for Te 5s and Te 5p. A shell may have gaps between its marks, so its centre is a mean and needn't be a level. Weight in a distant band can pull a mark far out, and the centre too.", "Densities of states are of both spins, and are converged to about 5%, except beside narrow peaks and in dips. Those at the Fermi level are averaged over about 0.1 eV, so beside a steep edge they take in its tail.", "The rest of the states lies in shells that aren't named, such as most elements' outer s, or in no orbital, as between the atoms. Most metals' empty p shells aren't projected on, so their neighbours' counts and shares take in part of that weight.", "These states are calculated without spin–orbit coupling, which would split Au 5d and Te 5p."], "values": {"filled_shells": {"Ag 4d": {"electrons_per_atom": 9.8, "centre_eV": -4.53, "lower_mark_eV": -5.5, "upper_mark_eV": -3.3}, "Au 5d": {"electrons_per_atom": 9.6, "centre_eV": -4.7, "lower_mark_eV": -6.0, "upper_mark_eV": -3.0}, "Te 5s": {"electrons_per_atom": 1.9, "centre_eV": -11.48, "lower_mark_eV": -12.2, "upper_mark_eV": -7.1}, "Te 5p": {"electrons_per_atom": 4.5, "centre_eV": -2.95, "lower_mark_eV": -5.7, "upper_mark_eV": -0.8}}, "states_at_the_fermi_level_per_eV_per_atom": 0.34, "mean_states_per_eV_per_atom_in_ranges_from_the_fermi_level": {"−1.5 to 0 eV": 0.52, "−0.3 to 0 eV": 0.31, "0 to 0.3 eV": 0.36, "0 to 1.5 eV": 0.33}, "shares_at_the_fermi_level_percent": {"Te 5p": 75, "Ag 4d": 13, "Au 5d": 2, "Te 5s": 2, "the rest": 8}, "states_at_the_fermi_level_per_eV_per_atom_of_its_element": {"Ag 4d": 0.11, "Au 5d": 0.089, "Te 5s": 0.012, "Te 5p": 0.5}}, "structure": {"cell": {"a": 7.56, "b": 6.881, "c": 7.021, "alpha": 70.91, "beta": 64.8, "gamma": 81.5}, "sites": [["Ag", "1a", 0, 0, 0], ["Ag", "2i", 0.3341, 0.4957, 0.8324], ["Ag", "2i", 0.3233, 0.0002, 0.3311], ["Au", "1g", 0, 0.5, 0.5], ["Te", "2i", 0.0651, 0.7419, 0.7005], ["Te", "2i", 0.2623, 0.2479, 0.6221], ["Te", "2i", 0.4013, 0.7566, 1.0328]], "relaxed_in": "r²SCAN+rVV10", "starting_structure": "a calculated one from the Alexandria database"}, "ground_state": {"method": "r²SCAN+rVV10", "program": "our DFT code", "energy_above_hull_meV_per_atom": 45, "magnetic_order": "none"}, "notes_on_the_results": {"notes": ["Within 1.5 eV of the Fermi level the density of states, per eV and atom and averaged over about 0.1 eV, is highest (0.73) at −1.30 eV. Within 1.5 eV of the Fermi level it is lowest (0.024) at the upper end of that range."]}, "run_times": {"this_property": ["Our DFT code, r²SCAN+rVV10 single point with density of states (12 atoms, 180 k-points, 1,100-point k-mesh for the density of states): 65 s on 16 vCPUs (AMD EPYC)."]}}